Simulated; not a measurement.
{"formula": "GaN", "space_group": "P6_3mc", "property": "the optical frequencies, with the atoms that move in each", "method": {"name": "lattice dynamics at Γ, starting from the crystal as relaxed in RPBE", "program": "our DFT code", "run_in": "RPBE", "as_run": ["Our DFT code calculated the vibrations at Γ by perturbation theory in RPBE, for the relaxed crystal."], "in_general": "The harmonic frequencies at the zone centre of the primitive cell are calculated in the ground state's own method and magnetic order, for a metal or an insulator. They leave out the longitudinal shift, anharmonicity and the rest of the zone, so they can't show that a crystal is stable. Against 15 or more crystals' measurements, r²SCAN's and HSE06's highest frequency was typically 2 or 3% off, more if soft. Our DFT code gives the force constants, or VASP the forces on displaced atoms, from which our own scripts take them. The scripts impose the crystal's symmetry and the acoustic sum rule, and find the modes."}, "notes": ["Our DFT code calculated the vibrations at Γ by perturbation theory in RPBE, for the relaxed crystal."], "values": {"lowest_optical_vibration_at_Γ_in_cm⁻¹": 135, "highest_vibration_at_Γ_without_the_longitudinal_shift_in_cm⁻¹": 642}, "structure": {"cell": {"a": 3.244, "c": 5.282}, "sites": [["Ga", "2b", "1/3", "2/3", 0], ["N", "2b", "1/3", "2/3", 0.3769]], "relaxed_in": "RPBE", "starting_structure": "a calculated one from the Materials Project"}, "notes_on_the_results": {"notes": ["Optical vibrations at Γ in cm⁻¹, each with the element that has the largest share of its kinetic energy: 135 (×2, 89% Ga), 312 (100% Ga), 487 (83% N), 511 (×2, 83% N), 518 (×2, 89% N), 642 (100% N). In a polar crystal these are the transverse frequencies.", "Each element's frequency in cm⁻¹, if one of its atoms moved in every primitive cell, all in step, with the other atoms held, as a root mean square over sites and directions: Ga 230 and N 504. That leaves out the forces between an atom and its own copies, the nearest 3.2 Å away, so an atom that moved alone could be far faster. The root mean square of all the frequencies at Γ, with the three acoustic ones as zero, is 392 cm⁻¹."]}, "run_times": {"this_calculation": ["Our DFT code, RPBE DFPT Γ-point phonons with their ground state (4 atoms, 405 k-points): 11 s on 4 vCPUs (Intel Xeon)."]}}